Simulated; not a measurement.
{"formula": "Na2Cd(SO4)2", "space_group": "C2/c", "property": "large polarons", "method": {"name": "r²SCAN, by Fröhlich's model and Feynman's solution of it, from the band masses, the Born charges and the vibrations at Γ", "program": "dft", "known_error": "In our tests on six simple semiconductors and halides, the electrons' coupling lay within 20% of the value that follows from measurements in five (listed by Devreese, arXiv:cond-mat/0004497) and was half of it in CuCl (whose measured phonon we took from memory), and holes, edges of d or f bands and compounds of Pb, Bi or Po weren't tested."}, "notes": ["Masses are in electron masses, at the polar phonons' energy from each band edge, and α is the Fröhlich coupling. The model leaves out short-range forces, which can trap a carrier whatever its α.", "Here k is in the reciprocal vectors of the cell that is given.", "The remaining notes are on the crystal's structure and ground state.", "The gap in r²SCAN is typically 20 to 30% too narrow, by our tests."], "caution": "Some of these results are doubtful; see the notes after them.", "values": {"electron_frohlich_coupling": 4.25, "electron_polaron_binding_meV": 178, "electron_polaron_mass_m_e": 1.6, "hole_frohlich_coupling": 9.7, "hole_polaron_binding_meV": null, "hole_polaron_mass_m_e": null, "mean_longitudinal_polar_phonon_meV": 39}, "structure": {"cell": {"a": 10.005, "b": 8.211, "c": 8.606, "beta": 113.86}, "sites": [["Na", "8f", 0.1379, 0.0551, 0.436], ["Cd", "4e", 0, 0.5657, 0.25], ["S", "8f", 0.1895, 0.2866, 0.1883], ["O", "8f", 0.1157, 0.1283, 0.1336], ["O", "8f", 0.1363, 0.4106, 0.0524], ["O", "8f", 0.1497, 0.2288, 0.7527], ["O", "8f", 0.1587, 0.3461, 0.3348]], "relaxed_in": "r²SCAN", "starting_structure": "a measured one from the Crystallography Open Database"}, "ground_state": {"method": "r²SCAN", "program": "dft", "energy_above_hull_meV_per_atom": 0, "magnetic_order": "none"}, "notes_on_the_results": {"notes": ["ε∞ is 2.52 and ε₀ is 8.51, and 1/ε∞ − 1/ε₀, as a mean over directions, is 0.277. The longitudinal polar modes that screen most lie between 14 and 149 meV. One mean stands for them only roughly.", "Electrons, at Γ: the conductivity mass is 0.56, and α uses ⟨√m⟩² = 0.57. Summed over the polar modes, α is 4.25, and with a mean phonon of 39 meV the length √(ħ/2mω) is 13.1 Å. The polaron is bound by 178 meV, and its mass is 1.6.", "Holes, at a point near k = (0.75, 0, −0.53): the conductivity mass is 2.8, and α uses ⟨√m⟩² = 3.0. Summed over the polar modes, α is 9.70, and with a mean phonon of 40 meV the length √(ħ/2mω) is 5.7 Å. The polaron is bound by 510 meV, and its mass is 450. With the band's anisotropy, the coupling is taken to add to the polaron's mass as α = 10.73 would in a round band. By direction and band, the masses run from about 1.8 to 6.2 or more, so one mass stands for them only roughly. The polaron's binding and mass count as no value, since so strongly coupled a carrier may well trap itself and hop, which a large polaron's model doesn't describe."]}, "run_times": {"this_property": ["r²SCAN DFPT Γ-point phonons, permittivity and Born charges with their ground state (26 atoms, 32 k-points, further k-points of its own for the field's response): 55 s on 16 vCPUs (AMD EPYC).", "r²SCAN single point with band energies, 2 runs (26 atoms, 32 k-points): 18 s (bands at 105 k-points) and 27 s (bands at 197 k-points) on 16 vCPUs (AMD EPYC).", "r²SCAN single point with band energies (26 atoms, 32 k-points, bands at 1 k-point): 12 s on 4 vCPUs (AMD EPYC).", "Together these used 27 vCPU-minutes."]}}